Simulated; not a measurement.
{"formula": "LaGe5", "space_group": "Immm", "property": "surface energy and work function", "of": {"face": "(0 0 1)", "termination": "half a plane of LaGe, with 2 Ge at 1.75 Å beneath it as cut"}, "method": {"name": "r²SCAN on a slab", "program": "dft", "known_error": "In our r²SCAN tests, work functions were 0.2 eV too low on average and up to 0.7 (37 faces of 16 crystals), and five elements' mean surface energies within 21% of measurement; compounds' are untested."}, "notes": ["The surface stress is rough: in our test on one face of a metal, it went from 0.8 to 1.9 N/m with the mesh and the thickness.", "The cut leaves half of one plane on each side, and a face that ends in a whole plane can have very different values.", "The cut breaks 23.8 La–Ge (3.27 to 3.53 Å), 15.9 Ge–Ge (2.93 Å) and 4.0 La–La (3.98 Å) bonds per nm², for the two new faces together.", "The slab is bare and stoichiometric. A learned potential (PET-OMat) chose its cut and starting positions, from which r²SCAN relaxed it. A reconstruction may have been missed, and no other thickness was tried."], "values": {"surface_energy_J_per_m2": 0.72, "work_function_eV": 3.08, "tensile_surface_stress_averaged_over_directions_N_per_m": 0.1, "outer_atoms_move_out_from_slab_middle_A": {"La": -0.41, "Ge": -0.21}}, "structure": {"cell": {"a": 3.981, "b": 6.33, "c": 10.085}, "sites": [["La", "2a", 0, 0, 0], ["Ge", "2d", 0.5, 0, 0.5], ["Ge", "8l", 0, 0.1979, 0.3268]], "relaxed_in": "r²SCAN", "starting_structure": "a calculated one from the Materials Project", "slab": {"atoms": 36, "thickness_A": 15.1, "surface_cell": {"a": 6.33, "b": 7.96, "gamma": 90.0}}}, "ground_state": {"method": "r²SCAN", "program": "dft", "energy_above_hull_meV_per_atom": 117, "magnetic_order": "none"}, "notes_on_the_results": {"notes": ["Another cut of this face gives 0.68 J/m²."]}, "run_times": {"this_property": ["The learned potential PET-OMat, first guess at the structure, which DFT may not use (6 atoms): 13 s on 4 vCPUs (AMD EPYC).", "The learned potential PET-OMat, screening and relaxations of candidate slabs, 3 runs (at most 112 atoms): from 33 s (1 face) to 3.8 min (13 faces) on 16 vCPUs, summing to 5.0 min.", "r²SCAN relaxation in a fixed cell, 5 runs (cell with vacuum): from 18 s (18 atoms, 60 k-points, 5 steps) to 93 s (36 atoms, 30 k-points, 8 steps) on 16 vCPUs (AMD EPYC), summing to 5.2 min.", "r²SCAN single point, 10 runs: from 13 s (6 atoms, 2,106 k-points) to 86 s (36 atoms, 63 k-points, cell with vacuum) on 16 vCPUs (AMD EPYC), summing to 6.8 min.", "Together these used 4.5 vCPU-hours.", "These runs were for 5 cuts of its faces together."]}}